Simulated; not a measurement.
{"formula": "BaAg4", "space_group": "Fmmm", "property": "relaxed structure and formation energy", "method": {"name": "r²SCAN", "program": "dft", "known_error": "On alloys and other crystals with few anions or none in our tests, it missed measured formation enthalpies by 0.05 eV per atom and volumes by 1.5% on average. Its competing phases and elements may have used any of our builds. Put on one zero, their energies agreed within 0.13 meV per atom in nine of ten, but about one magnetic run in fifty ended in another state."}, "notes": ["A learned potential took the relaxation's first steps, and DFT finished it. No distortion of lower symmetry was looked for, except any that an order of spins or orbitals brings, so the crystal may be unstable against one.", "The hull is built from a list of measured and predicted phases of these elements, in the same method. Most of those were relaxed by a learned potential and then loosely by DFT, which in a few left the potential's cell as it was.", "In our tests the cohesive energies of 22 transition metals missed by 0.4 eV per atom on average, and a compound carries its elements' errors in proportion.", "The states at the Fermi level are averaged over about 0.1 eV.", "A label such as Ag1 counts that element's sites, in the structure's order.", "The formation energy is relative to bcc Ba and fcc Ag."], "caution": "Some of these results are doubtful; see the notes after them.", "structure": {"cell": {"a": 6.662, "b": 6.685, "c": 11.208}, "sites": [["Ba", "4a", 0, 0, 0], ["Ag", "8f", 0.25, 0.25, 0.25], ["Ag", "8i", 0, 0, 0.3791]], "relaxed_in": "r²SCAN", "before_relaxation": {"source": "a calculated one from the Alexandria database", "space_group": "C2/m", "cell": {"a": 7.389, "b": 6.978, "c": 6.117, "beta": 124.62}, "sites": [["Ba", "2a", 0, 0, 0], ["Ag", "4h", 0, 0.2873, 0.5], ["Ag", "4i", 0.3252, 0, 0.7315]]}}, "values": {"formation_energy_eV_per_atom": -0.155, "energy_above_hull_meV_per_atom": 34, "cohesive_energy_eV_per_atom": 2.86, "band_gap_eV": 0.0, "states_at_fermi_level_per_eV_per_atom": 0.23, "unenhanced_sommerfeld_coefficient_mJ_per_K2_per_mol_of_atoms": 0.53, "density_g_per_cm3": 7.57, "volume_Å3_per_atom": 24.96, "magnetic_order": "none", "dimensions_of_bonding": 3, "is_polar": false, "nearest_neighbours_Å": {"Ag–Ag": 2.71, "Ba–Ag": 3.6}, "neighbours": {"Ba": "16 Ag (4 at 3.60, 4 at 3.61 and 8 at 3.66 Å)", "Ag1": "8 Ag (4 at 2.77, 2 at 3.33 and 2 at 3.34 Å) and 4 Ba at 3.66 Å [distorted cuboctahedron]", "Ag2": "5 Ag (1 at 2.71 and 4 at 2.77 Å) and 4 Ba (2 at 3.60 and 2 at 3.61 Å)"}, "lowest_mixture_of_other_formulas": [{"formula": "BaAg5", "space_group": "P6/mmm", "share_of_atoms": 0.8, "formation_energy_eV_per_atom": -0.164, "structure_is_from": "the Materials Project"}, {"formula": "BaAg2", "space_group": "P6/mmm", "share_of_atoms": 0.2, "formation_energy_eV_per_atom": -0.291, "structure_is_from": "the Materials Project"}], "energy_above_that_mixture_meV_per_atom": 34}, "notes_on_the_results": {"notes": ["The crystal's relaxation moved far from the starting structure.", "The crystal's structure is within 0.1 Å of space group I4/mmm.", "The crystal's relaxation began in space group C2/m with 5 atoms in the primitive cell, and ended within 0.03 Å of the higher symmetry of space group Fmmm.", "The BaAg₂ in the mixture lies 7 meV per atom below a measured form, which is in space group Imma (COD 2009180).", "No other structure of this formula was found to lie lower.", "No lower state came from starting with parallel spins."]}, "run_times": {"relaxation_and_ground_state": ["The learned potential PET-MAD, first guess at the structure, which DFT may not use (5 atoms): 12 s on 4 vCPUs (Intel Xeon).", "r²SCAN single point, 4 runs (5 atoms): from 9 s (75 k-points, spin-polarised) to 16 s (256 k-points, spin-polarised, light settings) on 4 vCPUs (AMD EPYC), summing to 53 s.", "r²SCAN relaxation, 3 runs (5 atoms): from 9 s (288 k-points, 5 steps) to 28 s (768 k-points, 8 steps) on 16 vCPUs (AMD EPYC), summing to 52 s.", "r²SCAN single point with band energies (5 atoms, 360 k-points, bands at 447 k-points): 11 s on 16 vCPUs (AMD EPYC).", "Together these used 21 vCPU-minutes."]}}